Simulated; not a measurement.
{"formula": "FrSr2AtO6", "space_group": "R3", "property": "electric field gradients and quadrupole couplings", "method": {"name": "r²SCAN", "program": "dft", "known_error": "In our tests on 74 crystals, 83 quadrupole couplings of various elements lay typically 10% from the measured ones, and within 25% four times in five, though small ones can be far off."}, "notes": ["The gradients are for atoms at rest. Vzz is the tensor's principal value of largest size. A coupling is the size of eQVzz/h, for the isotope's tabulated quadrupole moment Q (Stone, IAEA, INDC(NDS)-0833, 2021). A site's number counts its element's sites in the structure's order.", "Spin–orbit coupling is left out, which can move the gradients at and beside At. In our tests it moved some heavy elements' by next to nothing, and Bi's in Bi₂Se₃ by over half.", "We haven't compared a gradient at Fr and At with measurement, so the known error doesn't cover it.", "The remaining notes are on the crystal's structure and ground state.", "Nearly all the compounds of At and Fr from which the hull is built are copies of like elements' compounds, so a missing competing phase is likelier than usual.", "Spin–orbit coupling, left out unless a result names it, is strong in At. In our r²SCAN tests it raised four astatides' formation energies by 0.2 eV per At atom, lowered KAtF₄'s by as much, and narrowed the astatides' gaps by up to 0.9 eV.", "The gap in r²SCAN is typically 20 to 30% too narrow, by our tests."], "structure": {"cell": {"a": 6.247, "c": 17.013}, "sites": [["Fr", "3a", 0, 0, 0], ["Sr", "3a", 0, 0, 0.216], ["Sr", "3a", 0, 0, 0.7417], ["At", "3a", 0, 0, 0.5431], ["O", "9b", 0.032, 0.287, 0.4803], ["O", "9b", 0.1322, 0.7452, 0.284]], "relaxed_in": "r²SCAN", "starting_structure": "a guess, made by putting other elements into another crystal's structure, with its cell estimated from like compounds, by learned potentials and a fit to DFT's volumes"}, "values": {"sites": {"Fr": {"Vzz_1e21_V_per_m2": 33.9, "asymmetry": 0.0}, "Sr1": {"Vzz_1e21_V_per_m2": 8.9, "asymmetry": 0.0, "isotope": "87Sr", "quadrupole_coupling_size_MHz": 65.7, "highest_NQR_line_MHz": 10.9}, "Sr2": {"Vzz_1e21_V_per_m2": -5.2, "asymmetry": 0.0, "isotope": "87Sr", "quadrupole_coupling_size_MHz": 38.4, "highest_NQR_line_MHz": 6.4}, "At": {"Vzz_1e21_V_per_m2": -0.013, "asymmetry": 0.0}, "O1": {"Vzz_1e21_V_per_m2": 15.0, "asymmetry": 0.13, "Vzz_axis": "towards a neighbouring At", "isotope": "17O", "quadrupole_coupling_size_MHz": 9.29, "highest_NQR_line_MHz": 2.78}, "O2": {"Vzz_1e21_V_per_m2": 14.2, "asymmetry": 0.14, "Vzz_axis": "towards a neighbouring At", "isotope": "17O", "quadrupole_coupling_size_MHz": 8.8, "highest_NQR_line_MHz": 2.63}}}, "ground_state": {"method": "r²SCAN", "program": "dft", "energy_above_hull_meV_per_atom": 57, "magnetic_order": "none"}, "notes_on_the_results": {"notes": ["By Löwdin's projections, O1's p orbital along the axis of Vzz holds 1.40 electrons, and the two across it 1.81 each on average; O2's p orbital along the axis of Vzz holds 1.43 electrons, and the two across it 1.81 each on average. These counts move charge from anions to cations, so they compare only between sites with like neighbours, and to about 0.03 electron. In our tests such counts followed large changes of a gradient, but not always those of about 10%."]}, "run_times": {"this_property": ["r²SCAN single point with electric field gradients (10 atoms, 6×6×6 k-mesh): 27 s on 4 vCPUs (Intel Xeon).", "r²SCAN single point (10 atoms, 6×6×6 k-mesh): 38 s on 4 vCPUs (Intel Xeon).", "Together these used 4.3 vCPU-minutes."]}}